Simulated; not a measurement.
{"step": "H2* → 2 H*", "covered_by": "Si*, 12 in the cell, or 8.8 a nm²", "face": "C54-TiSi₂(111)", "about": "Part of a network of reactions for the thermal atomic layer deposition of TiSi2 on itself. The slab was cut from the crystal at rev-vdW-DF2's lattice (a = 4.805, b = 8.267, c = 8.541 Å), and is 6.9 Å thick, with its lowest 42% of atoms held and Si outermost. In rev-vdW-DF2 it had the lowest surface energy of 26 endings of 9 low-index faces that aren't polar, each in its smallest cell, at chemical potentials midway between those of the film's equilibria with its two neighbouring solids. In rev-vdW-DF2's tests of this slab with Cl, CO and an adatom, a finer k-mesh than the energies' moved an energy of adsorption by up to 0.01 eV (1.1%), a wider cell (where the site was the same) by 0.006 eV (0.5%), and more held layers by 0.04 eV (3.5%), where the percentages are of those energies' mean size. The film is taken to be this form of the crystal, though it may grow in another, or be amorphous.", "method": "Plane-wave PAW DFT in our DFT code. rev-vdW-DF2 made the structures and vibrations, from starts that learned potentials proposed, and r²SCAN+rVV10, optB88-vdW and RPBE are single points on those structures. optB88-vdW is close kin to rev-vdW-DF2, so their agreement shows little. RPBE has no dispersion, so it binds large fragments too weakly, to the slab and to each other. A star marks what is adsorbed. Energies are electronic, with no zero-point energy unless they say so. PET-MAD ran with D3 dispersion. The slab is Ti24Si48, with its lowest 30 atoms held, in a cell of 1.36 nm² by 22.5 Å, with a dipole correction. Its k-mesh is 2×2 shifted for structures and 3×3 for energies, which are extrapolated from a Gaussian smearing of 0.2 eV. Each energy had a search for lower electronic states. rev-vdW-DF2's also tested for a magnet, and the other methods have spin only where it found one. In a bond or a structure the slab's atoms are marked (s) and the layer's (l), and z is from the slab's highest atom under the layer alone. Atoms count as bonded within 1.22 times the sum of their covalent radii plus 0.1 Å, and hollows of different stacking aren't told apart. Wavenumbers are with the slab held still, so by the reduced mass the stretch of a bond to one of its atoms is too low, by up to about half where that atom is much the lighter. The layer is held still too, so the stretch of a heavy atom's bond to one of its light atoms can be several times too low. The layer serves as the surface. Its atoms stay near their places in the lowest arrangement found in which all touch the slab, and none of the slab's moves by over about 1.8 Å. Each energy is taken against that layer alone. Whatever the equation names is added to the whole layer. Whether such a layer would form, or last at a process's temperature, isn't tested here. Each reactant and product is at its lowest found, in a cell of its own with the whole layer. But H2* was sought by landing the free molecule, so a lower form may lie behind a barrier. A path may pass through such a form, and the values still count from the given one.", "the_layer_alone_in_rev-vdW-DF2": {"copies_by_their_bonds": {"Si to 4 Si and 2 Ti": 6, "Si to 2 Si and 1 Ti": 6}, "contacts_of_bonding_length_between_copies": {"Si–Si": 12}, "it_rebuilds_the_face": "It moves atoms of the slab by up to about 1.2 Å."}, "search": "The learned potential PET-MAD began 18 scans and 40 guesses with the bonds half made, and refined the lowest. DFT tried 3 of its lowest paths, and a lower one may exist. Moves between sites are taken to be faster than the step.", "known_errors": ["Against 15 barriers of small molecules on Ru, Rh, Ir and NiAl, derived from measurements (three are those of functionals that match molecular beams, one of them RPBE), the mean absolute error was 0.41 eV (46% of the mean size) in rev-vdW-DF2, 0.50 (55%) in r²SCAN+rVV10, 0.35 (39%) in optB88-vdW and 0.16 (18%) in RPBE. On average rev-vdW-DF2 put the 7 from the gas 0.56 eV (77%) too low, the 5 splittings on the surface 0.29 eV (31%) too low and the 3 recombinations 0.28 eV (22%) too high. In rev-vdW-DF2, 29 differences between them of over 0.2 eV (0.87 on average) were 58% off, and 86% had the right sign. So rev-vdW-DF2 missed our pass mark (0.2 eV and 25%, with differences under 50% off and 85% right in sign). RPBE met it. Trends between faces are barely tested. No measured case had a halogen, a precursor or a large ligand, or was on Mo or a silicide.", "That check is of clean faces. Among spectators only two values were checked, water's binding among O on Ru and CO's barrier to burning among O on Rh (with 0.44 of a layer, against the measured 0.5), and the mean absolute error was 0.18 eV (20% of the mean size) in rev-vdW-DF2, 0.33 (37%) in r²SCAN+rVV10, 0.18 (21%) in optB88-vdW and 0.27 (30%) in RPBE. These are too few for a pass.", "A lower arrangement may exist. A fragment that is no step's reactant has seldom had such a start.", "Of 161 random states and tops on covered faces, a search twice as long from another seed found one lower by over 0.1 eV for 29 (18%), by 1.12 eV at most, and only a higher one for 25. It found one for 1 of the 2 that had none.", "In 14 random cases with no spin in the narrower cells, VASP's r²SCAN+rVV10 gave the saddles' heights over their two ends within 0.008 eV of this program's on average (1.0% of their mean size), and 0.04 eV at worst."], "outcome": "The top is a saddle that was converged on DFT's forces, with a negative curvature along its mode. DFT relaxations from its two sides gave the structures before and after it. Those could stop at 0.05 eV/Å, so either may be a shelf and no true minimum. It's the highest point of a path of several stages, not all of which DFT followed. The reactants are still whole on both sides of this saddle, so it only changes how they're bound. A further search went on from there towards the products, and its top lies 0.13 eV lower in rev-vdW-DF2.", "top_above_the_reactants_eV": {"covered": {"rev-vdW-DF2": 0.82, "r²SCAN+rVV10": 0.83, "optB88-vdW": 0.87, "RPBE": 1.0, "range": "0.18 eV, 20% of their mean size (0.05 eV without RPBE)"}, "clean": {"rev-vdW-DF2": 0.13, "r²SCAN+rVV10": 0.09, "optB88-vdW": 0.15, "RPBE": 0.21}}, "top_above_the_free_molecule_eV": {"covered": {"rev-vdW-DF2": 0.76, "r²SCAN+rVV10": 0.78, "optB88-vdW": 0.8, "RPBE": 1.02, "range": "0.26 eV, 31% of their mean size (0.04 eV without RPBE)", "signs": "agree"}, "clean": {"rev-vdW-DF2": 0.08, "r²SCAN+rVV10": 0.05, "optB88-vdW": 0.08, "RPBE": 0.22}}, "top_above_the_products_eV": {"covered": {"rev-vdW-DF2": 1.19, "r²SCAN+rVV10": 1.41, "optB88-vdW": 1.19, "RPBE": 1.27, "range": "0.22 eV, 17% of their mean size (0.22 eV without RPBE)"}, "clean": {"rev-vdW-DF2": 0.6, "r²SCAN+rVV10": 0.67, "optB88-vdW": 0.58, "RPBE": 0.47}}, "reaction_energy_eV": {"covered": {"rev-vdW-DF2": -0.37, "r²SCAN+rVV10": -0.59, "optB88-vdW": -0.32, "RPBE": -0.27, "range": "0.32 eV, 83% of their mean size (0.27 eV without RPBE)", "signs": "agree"}, "clean": {"rev-vdW-DF2": -0.47, "r²SCAN+rVV10": -0.58, "optB88-vdW": -0.43, "RPBE": -0.26}}, "rise_of_the_top_from_the_clean_face_eV": {"rev-vdW-DF2": 0.68, "r²SCAN+rVV10": 0.73, "optB88-vdW": 0.72, "RPBE": 0.8, "range": "0.12 eV, 16% of their mean size (0.05 eV without RPBE)", "signs": "agree"}, "rates": {"about": "By transition-state theory, at kT/h over the highest in free energy of the top and the two sides, with no tunnelling, diffusion or count of equivalent paths. Where two fragments meet, a constant is per site, and is to be multiplied by both coverages. The adsorbate's atoms vibrate harmonically on a rigid slab, with imaginary modes and those under 50 cm⁻¹ raised to that, which understates the entropy of what is loosely bound. They leave out the layer's own vibrations and the entropy of its arrangements.", "°C": [200, 300, 400], "forward": {"rev-vdW-DF2_zero_point_change_to_the_top_eV": 0.04, "rev-vdW-DF2_prefactor_over_the_top_at_300_°C_per_s": "2.4e+10", "log10_rate_constant_per_s": {"rev-vdW-DF2": [1.3, 2.8, 3.8], "r²SCAN+rVV10": [1.3, 2.7, 3.8], "optB88-vdW": [0.8, 2.3, 3.5], "RPBE": [-0.6, 1.2, 2.5], "range": [1.9, 1.6, 1.3], "range_without_RPBE": [0.5, 0.5, 0.3]}}, "backward": {"rev-vdW-DF2_zero_point_change_to_the_top_eV": -0.04, "rev-vdW-DF2_prefactor_over_the_top_at_300_°C_per_s": "1.4e+13", "log10_rate_constant_per_s": {"rev-vdW-DF2": [0.8, 3.0, 4.6], "r²SCAN+rVV10": [-1.6, 1.0, 2.9], "optB88-vdW": [0.8, 3.0, 4.6], "RPBE": [-0.1, 2.3, 4.0], "range": [2.4, 2.0, 1.7], "range_without_RPBE": [2.4, 2.0, 1.7]}}, "from_the_gas": {"about": "Of an ideal gas that is trapped at every collision, and then either leaves or takes this step, on 15 sites a nm².", "collisions_per_site_and_s_at_10_Pa": [57000.0, 52000.0, 48000.0], "log10_chance_per_collision": {"rev-vdW-DF2": [-10.1, -8.6, -7.5], "r²SCAN+rVV10": [-10.3, -8.7, -7.6], "optB88-vdW": [-10.5, -8.9, -7.7], "RPBE": [-12.9, -10.8, -9.4], "range": [2.8, 2.2, 1.9], "range_without_RPBE": [0.4, 0.3, 0.2]}}}, "in_rev-vdW-DF2": {"apart": {"H2*": "no bond to the slab", "H*": "H to 1 Si"}, "along_the_path": {"before": {"eV_against_the_top_on_the_structures_mesh": -0.82, "parting_H1–H2_Å": 0.75, "bonded": "no bond to the slab"}, "top": {"eV_against_the_top_on_the_structures_mesh": 0.0, "parting_H1–H2_Å": 0.79, "bonded": "no bond to the slab"}, "after": {"eV_against_the_top_on_the_structures_mesh": -0.15, "parting_H1–H2_Å": 0.86, "bonded": "H to 1 Ti (×2)"}}, "at_the_top": {"bonds_to_the_slab_Å": "none, and the nearest contact is 2.26 Å", "own_bonds_Å": {"H1–H2": 0.79}, "bader_charge_e": -0.09, "bader_charges_e": {"H1": -0.03, "H2": -0.06}, "work_function_eV": {"the_layer_alone": 5.03, "with_it": 4.98}, "wavenumbers_cm-1": "454i 272 487 556 601 3551", "structure_Å": "H1 0.00 0.00 1.10; H2 -0.29 -0.73 1.01"}}, "notes": ["On the clean face, the reactants are still whole on both sides of the saddle, so it only changes how they're bound."], "run_times": ["a search for a fragment's layers with the learned potential PET-MAD (102 atoms): 2,171 s on 16 vCPUs (AMD EPYC).", "anneals by molecular dynamics, and relaxations with a learned potential, and not DFT (84 atoms): 143 s on one shared H100.", "relaxations with a learned potential, and not DFT (84 atoms): 1 s on one shared H100.", "rev-vdW-DF2 relaxation of a slab in our DFT code, 3 runs (84 atoms): 35 to 68 s each on 16 vCPUs (AMD EPYC).", "rev-vdW-DF2 single point on a slab in our DFT code, with a search for lower electronic states, 3 runs (84 to 86 atoms): 39 to 413 s each on 16 vCPUs (AMD EPYC, Intel Xeon).", "a search for a fragment's poses with the learned potential PET-MAD (86 atoms): 122 s on 16 vCPUs (AMD EPYC).", "a search for a step's saddles with the learned potential PET-MAD, 2 runs (86 atoms): 1,358 to 1,468 s each on 16 vCPUs (AMD EPYC, Intel Xeon).", "rev-vdW-DF2 search for a saddle and its ends in our DFT code, with the learned potential PET-MAD choosing the steps, 2 runs (86 atoms): 529 to 2,488 s each on 16 vCPUs (AMD EPYC, Intel Xeon).", "r²SCAN+rVV10 single point on a slab in our DFT code, with a search for lower electronic states, 2 runs (84 to 86 atoms): 120 to 146 s each on 16 vCPUs (AMD EPYC).", "optB88-vdW single point on a slab in our DFT code, with a search for lower electronic states, 2 runs (84 to 86 atoms): 49 to 65 s each on 16 vCPUs (AMD EPYC, Intel Xeon).", "RPBE single point on a slab in our DFT code, with a search for lower electronic states, 2 runs (84 to 86 atoms): 29 to 39 s each on 16 vCPUs (AMD EPYC).", "rev-vdW-DF2 force constants of an adsorbate by finite differences in our DFT code (86 atoms): 111 s on 16 vCPUs (AMD EPYC)."]}